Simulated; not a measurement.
{"material": "amorphous In₈₇Hf₁₃ oxide", "family": "amorphous oxide semiconductors", "design": {"base": "In", "second": "Hf", "second_percent": 13, "third": null, "third_percent": 0, "fourth": null, "fourth_percent": 0}, "nominal_atomic_percent": {"Hf": 5.07, "In": 33.92, "O": 61.01}, "method": "One cell of this glass, which learned potentials quenched from the melt and DFT then relaxed. One cell's values scatter about the glass's. Springs kept the hot anions from pairing. So fast a quench leaves more disorder than a real glass has, and the composition may really crystallise or unmix. VASP then calculated the cells in r²SCAN+rVV10 at one k-point, without spin. A cell counts as relaxed if no force is over 0.15 eV/Å. A learned potential proposes how the ions follow a strain or a field, and directions in which it slides are pinned. That can leave one cell's modulus a fifth too high. The moduli are Voigt's averages, an upper bound. Neighbours are counted within 1.32 times the cation's usual distance to its three nearest anions, and their means are over the cations. The mean bond length averages each kind of bond's median. The formation energy is from the elements' crystals and molecules, whose runs had their own cutoff and k-meshes, with no correction. The electrons' responses are plain r²SCAN's. ε∞ is from our DFT code, by perturbation theory on a 3×3×3 mesh, with the cells as VASP had relaxed them. The ions' part of κ is VASP's, with Born charges from a finite field at one k-point. The spectrum is VASP's, of independent electrons on a 3×3×3 mesh, with the empty bands raised by HSE06's shift. Tauc's line is fitted where α is 30,000 to 200,000 per cm, and no gap is given where it ends well below the cells' lowest transitions. The index is at 633 nm, from our DFT code's ε∞, with that spectrum's dispersion.", "check_against_measurements": {"summary": "Against measurements on dense films and bulk glasses of oxides and oxynitrides, this method's mean error, and its root-mean-square error in a change, were: density 1% low and 5% (45 cases); Young's modulus 18% low and 21% (29 cases); index 1% high and 3% (34 cases); dielectric constant κ 3% low and 37% (76 cases); Tauc gap 13% low and 23% (31 cases, and 1 with no value). Over amorphous materials of all sorts, they were 1% high and 2% for 50 bond lengths, and 1% high and 13% for 53 coordination numbers. No formation energy or thermal conductivity was compared. Those cases had ε∞ from VASP's finite field at one k-point, so the index and κ with our DFT code's ε∞ haven't been compared with measurements.", "properties": {"density": {"bar": "met", "least_change_taken_as_resolved": "12%"}, "Young's modulus": {"bar": "missed, with an error in a change of 21% (23% among films), against a bar of 11% and 64% for predicting no change", "least_change_taken_as_resolved": "26%"}, "refractive index": {"bar": "missed, with an error in a change of 4.1% among films, against a bar of 3.5% and 19% for predicting no change", "least_change_taken_as_resolved": "7%"}, "dielectric constant κ": {"bar": "missed, with an error in a change of 37% (45% among films), against a bar of 15% and 90% for predicting no change", "least_change_taken_as_resolved": "57%"}, "mean bond length": {"bar": "missed, with an error in a change of 2.7% among films, against a bar of 2% and 22% for predicting no change", "least_change_taken_as_resolved": "4%"}, "mean coordination number": {"bar": "missed, with an error in a change of 13% (15% among films), against a bar of 10% and 69% for predicting no change", "least_change_taken_as_resolved": "17%"}}}, "atoms_in_the_cell": {"Hf": 5, "In": 34, "O": 61}, "density_g_per_cm3": 7.445, "youngs_modulus_gpa": 131.905, "mean_coordination": 5.769, "mean_bond_length_angstrom": 2.16, "formation_energy_ev_per_atom": -2.073, "static_dielectric_constant": 18.121, "refractive_index": 2.183, "bulk_modulus_gpa": 136.4, "shear_modulus_gpa": 49.261, "electronic_dielectric_constant": 4.532, "hse06_gap_between_levels_at_gamma_ev": 2.544, "failures": [], "structure_from_the_learned_potential": {"cubic_cell_side_angstrom": 10.899, "positions_angstrom": {"Hf": [[3.006, 1.018, 6.127], [8.952, 0.295, 2.66], [5.699, 10.773, 8.034], [10.149, 4.713, 3.215], [4.439, 8.132, 5.914]], "In": [[5.036, 3.778, 6.951], [10.849, 9.688, 5.268], [6.882, 6.638, 7.83], [8.115, 3.295, 8.002], [1.763, 0.271, 2.747], [7.852, 0.809, 10.49], [8.353, 5.715, 0.13], [2.027, 7.719, 3.804], [1.198, 7.029, 0.616], [7.801, 1.833, 5.215], [2.494, 2.543, 8.759], [3.83, 8.789, 0.508], [4.653, 5.935, 1.494], [9.916, 8.137, 2.406], [2.261, 9.477, 8.232], [5.131, 10.597, 3.619], [5.662, 3.336, 10.054], [6.837, 5.208, 4.649], [0.565, 10.468, 10.752], [4.239, 0.83, 0.444], [7.69, 9.39, 5.913], [2.801, 6.346, 8.883], [7.131, 3.218, 1.927], [4.148, 2.832, 3.667], [10.05, 6.244, 6.082], [2.221, 5.071, 6.065], [0.046, 2.397, 5.226], [10.756, 0.666, 7.884], [2.233, 3.852, 0.825], [6.931, 8.731, 0.002], [10.653, 4.842, 8.993], [6.843, 8.108, 2.944], [10.292, 2.617, 0.405], [9.179, 8.728, 8.567]], "O": [[3.33, 4.508, 8.017], [3.226, 6.593, 5.07], [5.517, 9.449, 1.853], [5.296, 7.384, 0.015], [8.73, 4.61, 1.848], [8.94, 3.787, 9.973], [9.916, 1.003, 9.849], [0.131, 9.477, 8.877], [5.851, 6.341, 3.17], [9.455, 2.084, 6.834], [3.266, 7.765, 7.496], [0.422, 7.669, 5.337], [1.844, 1.526, 4.405], [1.384, 2.256, 6.983], [0.041, 0.758, 1.587], [4.86, 10.317, 9.943], [4.612, 1.17, 4.957], [6.182, 3.45, 3.684], [1.398, 10.541, 6.527], [2.524, 10.432, 0.867], [6.779, 1.813, 8.904], [7.501, 9.984, 9.238], [10.843, 8.688, 0.687], [0.498, 3.627, 1.928], [4.273, 1.809, 7.703], [6.305, 4.72, 0.584], [8.659, 9.179, 3.702], [2.758, 5.632, 10.837], [8.8, 5.909, 4.363], [0.297, 6.491, 2.636], [9.125, 5.107, 7.567], [6.972, 3.523, 6.163], [8.103, 7.449, 1.413], [5.694, 6.189, 6.176], [9.47, 10.063, 6.834], [1.001, 5.866, 7.669], [0.958, 3.366, 9.994], [8.218, 10.158, 1.052], [0.436, 4.571, 5.04], [6.118, 1.814, 0.616], [6.079, 8.931, 4.702], [10.468, 6.067, 10.611], [3.666, 2.709, 10.526], [8.522, 7.618, 6.828], [1.801, 0.524, 9.174], [9.995, 0.553, 4.425], [3.494, 9.267, 4.453], [6.022, 8.712, 7.374], [6.888, 0.366, 6.476], [2.955, 7.41, 1.914], [6.28, 4.623, 8.528], [2.361, 8.169, 9.97], [7.188, 0.728, 3.517], [3.982, 10.237, 7.006], [9.25, 3.056, 4.068], [3.642, 4.244, 2.253], [3.822, 1.104, 2.463], [0.771, 9.396, 3.312], [8.608, 1.886, 1.37], [7.918, 7.242, 9.559], [3.525, 3.523, 5.52]]}}, "structure_relaxed_by_dft": {"cubic_cell_side_angstrom": 10.879, "positions_angstrom": {"Hf": [[3.008, 1.024, 6.104], [8.968, 0.29, 2.664], [5.695, 10.781, 8.018], [10.138, 4.7, 3.209], [4.426, 8.126, 5.886]], "In": [[5.018, 3.803, 6.951], [10.844, 9.648, 5.265], [6.829, 6.665, 7.842], [8.101, 3.291, 7.991], [1.766, 0.246, 2.76], [7.839, 0.804, 10.473], [8.335, 5.691, 0.129], [2.019, 7.692, 3.775], [1.212, 7.006, 0.607], [7.702, 1.877, 5.18], [2.486, 2.534, 8.751], [3.839, 8.779, 0.481], [4.646, 5.929, 1.474], [9.89, 8.107, 2.385], [2.268, 9.471, 8.22], [5.129, 10.593, 3.596], [5.651, 3.336, 10.042], [6.81, 5.219, 4.641], [0.557, 10.437, 10.734], [4.22, 0.831, 0.444], [7.69, 9.391, 5.883], [2.811, 6.338, 8.867], [7.118, 3.196, 1.936], [4.128, 2.843, 3.668], [10.015, 6.232, 6.071], [2.199, 5.065, 6.053], [0.026, 2.375, 5.219], [10.727, 0.673, 7.866], [2.235, 3.834, 0.84], [6.938, 8.707, 0.01], [10.645, 4.822, 8.978], [6.832, 8.09, 2.952], [10.269, 2.611, 0.412], [9.162, 8.715, 8.542]], "O": [[3.32, 4.489, 8.026], [3.215, 6.587, 5.061], [5.521, 9.432, 1.826], [5.293, 7.361, 10.854], [8.723, 4.579, 1.838], [8.906, 3.77, 9.961], [9.896, 0.998, 9.83], [0.142, 9.448, 8.848], [5.818, 6.338, 3.169], [9.418, 2.077, 6.822], [3.279, 7.76, 7.487], [0.439, 7.636, 5.349], [1.859, 1.533, 4.395], [1.373, 2.259, 6.975], [0.042, 0.74, 1.594], [4.84, 10.312, 9.906], [4.626, 1.184, 4.949], [6.181, 3.425, 3.709], [1.402, 10.532, 6.514], [2.52, 10.402, 0.87], [6.754, 1.81, 8.877], [7.482, 9.973, 9.216], [10.819, 8.651, 0.667], [0.505, 3.598, 1.944], [4.271, 1.803, 7.692], [6.288, 4.707, 0.603], [8.65, 9.168, 3.701], [2.777, 5.603, 10.816], [8.775, 5.914, 4.341], [0.307, 6.466, 2.636], [9.136, 5.078, 7.552], [6.95, 3.563, 6.174], [8.08, 7.411, 1.422], [5.657, 6.203, 6.167], [9.456, 10.05, 6.821], [1.009, 5.866, 7.668], [0.955, 3.349, 9.988], [8.241, 10.118, 1.054], [0.415, 4.546, 5.033], [6.106, 1.798, 0.609], [6.058, 8.927, 4.695], [10.465, 6.021, 10.611], [3.658, 2.707, 10.517], [8.488, 7.598, 6.81], [1.804, 0.522, 9.169], [10.026, 0.534, 4.405], [3.47, 9.274, 4.417], [6.002, 8.704, 7.362], [6.872, 0.378, 6.446], [2.969, 7.404, 1.895], [6.266, 4.647, 8.532], [2.358, 8.155, 9.951], [7.178, 0.721, 3.494], [3.983, 10.225, 6.969], [9.206, 3.031, 4.048], [3.627, 4.263, 2.273], [3.812, 1.124, 2.455], [0.752, 9.352, 3.291], [8.593, 1.868, 1.371], [7.928, 7.231, 9.548], [3.507, 3.515, 5.526]]}}, "run_times": ["r²SCAN response to a field in our DFT code, 4 runs (100 atoms): 32 to 35 s each on one H100."]}